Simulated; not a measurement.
{"formula": "AlVO4", "space_group": "C2/m", "property": "large polarons", "method": {"name": "r²SCAN, by Fröhlich's model and Feynman's solution of it, from the band masses, the Born charges and the vibrations at Γ", "program": "dft", "known_error": "In our tests on six simple semiconductors and halides, the electrons' coupling lay within 20% of the value that follows from measurements in five (listed by Devreese, arXiv:cond-mat/0004497) and was half of it in CuCl (whose measured phonon we took from memory), and holes, edges of d or f bands and compounds of Pb, Bi or Po weren't tested."}, "notes": ["Masses are in electron masses, at the polar phonons' energy from each band edge, and α is the Fröhlich coupling. The model leaves out short-range forces, which can trap a carrier whatever its α.", "Here k is in the reciprocal vectors of the cell that is given.", "The remaining notes are on the crystal's structure and ground state.", "In our tests on thirteen oxides of pentavalent V, the gap in r²SCAN was from 13% narrower than the measured one to 30% wider, and more often wider."], "caution": "The crystal's structure or ground state is in some doubt; see the notes after the results.", "values": {"electron_frohlich_coupling": null, "electron_polaron_binding_meV": null, "electron_polaron_mass_m_e": null, "hole_frohlich_coupling": null, "hole_polaron_binding_meV": null, "hole_polaron_mass_m_e": null, "mean_longitudinal_polar_phonon_meV": 87}, "structure": {"cell": {"a": 11.665, "b": 3.601, "c": 6.372, "beta": 107.87}, "sites": [["Al", "4i", 0.2053, 0, 0.3179], ["V", "4i", 0.1012, 0, 0.7386], ["O", "4i", 0.0515, 0, 0.3465], ["O", "4i", 0.1405, 0, 0.0088], ["O", "4i", 0.2616, 0, 0.6476], ["O", "4i", 0.3667, 0, 0.3027]], "relaxed_in": "r²SCAN", "starting_structure": "a calculated one from the Alexandria database"}, "ground_state": {"method": "r²SCAN", "program": "dft", "energy_above_hull_meV_per_atom": 11, "magnetic_order": "none"}, "notes_on_the_results": {"notes": ["ε∞ is 4.71 and ε₀ is 19.6, and 1/ε∞ − 1/ε₀, as a mean over directions, is 0.158. The longitudinal polar modes that screen most lie between 47 and 129 meV.", "Electrons, at a point near k = (0.97, 0.36, −0.03): the conductivity mass is 3.4, and α uses ⟨√m⟩² = 5.4. Summed over the polar modes, α is 4.67, and with a mean phonon of 86 meV the length √(ħ/2mω) is 2.8 Å. The polaron is bound by 433 meV, and its mass is 53. With the band's anisotropy, the coupling is taken to add to the polaron's mass as α = 7.09 would in a round band. By direction and band, the masses run from about 1.4 to 23 or more, so one mass stands for them only roughly. The polaron's binding and mass are unsure, and α is rough, since the length is too short for a model that treats the crystal as a continuum. None of these numbers for the electrons counts as a value, since in r²SCAN another valley at a point near k = (0.52, 0, 0.22), or a flat stretch of the band, lies within 0.05 eV of their edge, and the model leaves that out.", "Holes, at a point near k = (0.98, 0.43, −0.49): the conductivity mass is 3.8, and α uses ⟨√m⟩² = 4.9. Summed over the polar modes, α is 4.46, and with a mean phonon of 87 meV the length √(ħ/2mω) is 3.0 Å. The polaron is bound by 412 meV, and its mass is 14. By direction and band, the masses run from about 2.8 to 14 or more, so one mass stands for them only roughly. The polaron's binding and mass are unsure, and α is rough, since the length is too short for a model that treats the crystal as a continuum. None of these numbers for the holes counts as a value, since in r²SCAN another valley at a point near k = (0.9, 0, −0.44), or a flat stretch of the band, lies within 0.05 eV of their edge, and the model leaves that out.", "The remaining notes are on the crystal's structure and ground state.", "The crystal lies 11 meV per atom above another structure of this formula, one from the Materials Project in space group P-1."]}, "run_times": {"this_property": ["r²SCAN DFPT Γ-point phonons, permittivity and Born charges with their ground state (12 atoms, 120 k-points, further k-points of its own for the field's response): 20 s on 16 vCPUs (AMD EPYC).", "r²SCAN single point with band energies, 2 runs (12 atoms, 80 k-points, bands at 393 k-points): 8 to 9 s each on 16 vCPUs (AMD EPYC).", "r²SCAN single point with band energies, 7 runs (12 atoms, 80 k-points): from 7 s (bands at 1 k-point) to 10 s (bands at 30 k-points) on 4 vCPUs (AMD EPYC), summing to 57 s.", "Together these used 14 vCPU-minutes."]}}